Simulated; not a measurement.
{"formula": "CaInF5", "space_group": "C2/c", "property": "point defect", "of": {"defect": "F vacancy", "site": ["F", "8f", 0.2397, 0.025, 0.6255]}, "method": {"name": "HSE06 supercell at one k-point, with the atoms held where r²SCAN left them after a search in PBEsol, and corrected for its size", "program": "VASP 6.6.1, with our DFT code for the band gap and the permittivities, and pydefect 0.10.1 for the correction", "known_error": "Seven anion vacancies' levels were 0.5 eV from measured ones on average."}, "notes": ["Charges from +1 to −1 were calculated, in a supercell of 70 atoms whose images lie 10.4 Å apart. There, at one mean-value k-point, away from Γ, VASP relaxed nine defect structures with PBEsol, and then, with r²SCAN, the best at each charge that the defect held. A relaxation stops, often at its first step in the second functional, once it is predicted to gain under 4 meV more in the first or 8 meV in the second, and that gain is counted. One that runs out of steps may have up to 50 meV left. The size correction (after Kumagai and Oba) uses a static permittivity of 4.7 to 9.2 by axis. Of three sites it is on the one that is lowest at a charge of +1, by 0.19 and 0.88 eV in PBEsol. Its other charges were started only there, and on another site its levels may differ.", "The remaining notes are on the crystal's structure and ground state.", "The gap of a halide in r²SCAN is typically 25 to 35% too narrow, by our tests."], "caution": "Some of these results are doubtful; see the notes after them.", "values": {"host_band_gap_eV": 7.37, "stable_charges": [1, 0, -1], "further_charges_may_be_stable": true, "transition_levels": [{"charges": "+1/0", "above_valence_band_eV": 5.73, "below_conduction_band_eV": 1.64}, {"charges": "0/-1", "above_valence_band_eV": 5.83, "below_conduction_band_eV": 1.54}]}, "structure": {"cell": {"a": 9.325, "b": 6.735, "c": 7.945, "beta": 115.2}, "sites": [["Ca", "4e", 0, 0.4613, 0.25], ["In", "4a", 0, 0, 0], ["F", "4e", 0, 0.1044, 0.25], ["F", "8f", 0.0122, 0.3052, 0.9661], ["F", "8f", 0.2397, 0.025, 0.6255]], "relaxed_in": "r²SCAN", "starting_structure": "a calculated one, made by putting other elements into a structure from the Materials Project or the Crystallography Open Database and relaxing it with the learned potential PET-OMat"}, "ground_state": {"method": "r²SCAN", "program": "our DFT code", "energy_above_hull_meV_per_atom": 32, "magnetic_order": "none"}, "notes_on_the_results": {"notes": ["VASP then ran HSE06 on three of the defect's structures and on the perfect cell, with the atoms held. Those are the states that were stable in r²SCAN or might become so, and the hybrid hasn't tested any other charge. The valence-band top is the perfect cell's highest level, moved by r²SCAN's step from its k-point to the true top, and the gap of 7.4 eV is HSE06's by our DFT code.", "As the Fermi level rises through the gap, the defect's charge seems to go from +1 to 0, then −1. (+1/0) lies 5.73 eV above the valence-band top and 1.64 eV below the conduction-band bottom. (0/−1) lies 5.83 eV above the valence-band top and 1.54 eV below the conduction-band bottom.", "Counting from the valence-band top, the study from r²SCAN's energies, in the same gap, has (+1/0) at 5.53 eV; (0/−1) at 5.78 eV.", "At a charge of +1, its nearest In (at first 2.03 Å away) moves about 0.3 Å outwards, and its nearest Ca (at first 2.20 Å away) moves about 0.2 Å outwards. At a charge of 0, with one unpaired electron and 65% of the atoms' spin on one In, its nearest In (at first 2.03 Å away) moves about 0.2 Å inwards, and its nearest Ca (at first 2.20 Å away) moves about 0.05 Å outwards. At a charge of −1, its nearest In (at first 2.03 Å away) moves about 0.6 Å inwards, and its nearest Ca (at first 2.20 Å away) moves about 0.1 Å inwards.", "The study in r²SCAN has these doubts, which the hybrid hasn't tested. A separate search, for the crystal's doping limits, found this defect lower, with a formation energy at the valence-band top of 6.38 eV at a charge of −1, though perhaps on another site. So a stable charge or a level may be missing or wrong here.", "The charge 0 is stable by only 0.05 eV, which is within this method's error, so it may not be stable at all. HSE06 often makes so wide a gap too narrow, by a few tenths of an eV or, in the widest, by over 2 eV, so levels may lie further from one edge or both than is given, and one just inside the true gap may be missed.", "Another form of this crystal is 1 meV per atom lower, so this one may be unstable to a distortion that this supercell can't hold."]}, "run_times": {"this_property": ["Our DFT code, r²SCAN single point (14 atoms, 48 k-points): 11 s on 4 vCPUs (Intel Xeon).", "Our DFT code, HSE06 single point with band energies (14 atoms, 30 k-points, bands at 2 k-points): 34 s on 16 vCPUs (AMD EPYC).", "Our DFT code, r²SCAN single point with band energies (14 atoms, 98 k-points, bands at 4 k-points): 17 s on 4 vCPUs (Intel Xeon).", "Our DFT code, r²SCAN DFPT Γ-point phonons, permittivity and Born charges with their ground state (14 atoms, 48 k-points, further k-points of its own for the field's response): 26 s on 16 vCPUs (AMD EPYC).", "pydefect, finite-size charge corrections, 10 runs: 2 to 3 s each on 4 vCPUs, summing to 24 s.", "Its runs, timed or not, include those on the perfect crystal, and the semilocal search for the defect's structures."]}}